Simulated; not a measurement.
{"formula": "C13H6HgN4OS2", "space_group": "C2/c", "property": "orbital make-up of the electronic states", "method": {"name": "r²SCAN+rVV10, with Löwdin's projections of the states", "program": "our DFT code", "known_error": "In our tests on 61 crystals, our DFT code and VASP agreed within 0.05 eV on a centre and 1 point on a share nine times in ten, but another choice of orbitals often changes a share by 10 to 60% of itself, and typically moves a centre by 0.1 eV, or by 0.3 for an early metal's d and 0.7 for a metal's p."}, "notes": ["Our DFT code projects the states on free atoms' orbitals, made orthogonal by Löwdin's method, and our own script averages over energy, so counts and shares are approximate.", "A shell's centre is the mean energy of the middle 80% of its filled states, over all its element's atoms, and its marks are the means around their 10% and 90% points. Its count includes its share of the bonds, so a formally empty shell has one too.", "What a shell has below the lowest energy that is counted, as in the 2s bands of N, O and F, is left out, so its count can be short.", "Energies are from the valence-band top, and states are counted down to −12 eV, or −17 for Hg 5d. A shell may have gaps between its marks, so its centre is a mean and needn't be a level. Weight in a distant band can pull a mark far out, and the centre too.", "The shares of the highest filled and the lowest empty state are means over any states that are degenerate with them. Those within 0.3 eV can differ, since a flatter band nearby can outweigh that state.", "The rest of the states lies in shells that aren't named, such as most elements' outer s, or in no orbital, as between the atoms. Most metals' empty p shells aren't projected on, so their neighbours' counts and shares take in part of that weight.", "These states are calculated without spin–orbit coupling, which would split Hg 5d.", "The remaining notes are on the crystal's structure and ground state.", "In a crystal of molecules, the gap in r²SCAN+rVV10 was typically 35 to 45% narrower than by G₀W₀ in our tests."], "structure": {"cell": {"a": 10.318, "b": 15.955, "c": 8.189, "beta": 94.78}, "sites": [["Hg", "4e", 0, 0.0688, 0.25], ["C", "4e", 0, 0.4015, 0.25], ["C", "8f", 0.0279, 0.2622, 0.3347], ["C", "8f", 0.0457, 0.3446, 0.3886], ["C", "8f", 0.0963, 0.3586, 0.5477], ["C", "8f", 0.1057, 0.2078, 0.5777], ["C", "8f", 0.127, 0.2875, 0.6431], ["C", "8f", 0.2183, 0.0927, 0.0042], ["O", "4e", 0, 0.4774, 0.25], ["N", "8f", 0.056, 0.1944, 0.4228], ["N", "8f", 0.2424, 0.1462, 0.9143], ["H", "8f", 0.1098, 0.4212, 0.5975], ["H", "8f", 0.1301, 0.1532, 0.6523], ["H", "8f", 0.1672, 0.2925, 0.7692], ["S", "8f", 0.1919, 0.0139, 0.1298]], "relaxed_in": "r²SCAN+rVV10", "starting_structure": "a measured one from the Crystallography Open Database"}, "values": {"filled_shells": {"Hg 5d": {"electrons_per_atom": 9.9, "centre_eV": -5.67, "lower_mark_eV": -7.0, "upper_mark_eV": -4.0}, "C 2p": {"electrons_per_atom": 2.6, "centre_eV": -4.68, "lower_mark_eV": -9.0, "upper_mark_eV": -1.2}, "O 2p": {"electrons_per_atom": 4.5, "centre_eV": -3.44, "lower_mark_eV": -6.4, "upper_mark_eV": -0.3}, "N 2p": {"electrons_per_atom": 3.5, "centre_eV": -3.15, "lower_mark_eV": -7.2, "upper_mark_eV": -0.6}, "H 1s": {"electrons_per_atom": 0.7, "centre_eV": -5.67, "lower_mark_eV": -9.5, "upper_mark_eV": -3.2}, "S 3p": {"electrons_per_atom": 4.3, "centre_eV": -2.46, "lower_mark_eV": -6.8, "upper_mark_eV": -0.2}}, "shares_within_0.3_eV_of_the_valence_band_top_percent": {"S 3p": 43, "C 2p": 23, "N 2p": 20, "O 2p": 9, "Hg 5d": 2, "the rest": 2}, "shares_within_0.3_eV_of_the_conduction_band_bottom_percent": {"C 2p": 76, "O 2p": 19, "N 2p": 1, "the rest": 3}, "shares_of_the_highest_filled_state_percent": {"S 3p": 38, "N 2p": 21, "O 2p": 19, "C 2p": 15, "Hg 5d": 2, "H 1s": 1, "the rest": 3}, "shares_of_the_lowest_empty_state_percent": {"C 2p": 77, "O 2p": 20, "the rest": 3}}, "ground_state": {"method": "r²SCAN+rVV10", "program": "our DFT code", "energy_above_hull_meV_per_atom": 303, "magnetic_order": "none"}, "notes_on_the_results": {"notes": ["The remaining notes are on the crystal's structure and ground state.", "Its volume ends 5% smaller than in the measured structure from which it began. The calculation leaves out thermal and zero-point expansion."]}, "run_times": {"this_property": ["Our DFT code, r²SCAN+rVV10 single point with density of states (54 atoms, 3×3×3 k-mesh, 7×7×7 k-mesh for the density of states): 2.5 min on 16 vCPUs (Intel Xeon)."]}}